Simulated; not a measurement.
{"formula": "AuZn", "space_group": "Pm-3m", "property": "surface energy and work function", "of": {"face": "(1 1 0)", "termination": "AuZn, with AuZn at 2.23 Å beneath it as cut"}, "method": {"name": "r²SCAN on a slab", "program": "dft", "known_error": "In our r²SCAN tests, work functions were 0.2 eV too low on average and up to 0.7 (37 faces of 16 crystals), and five elements' mean surface energies within 21% of measurement; compounds' are untested."}, "notes": ["The surface stress is rough: in our test on one face of a metal, it went from 0.8 to 1.9 N/m with the mesh and the thickness.", "The cut breaks 28.5 Au–Zn (2.73 Å), 14.3 Au–Au (3.15 Å) and 14.3 Zn–Zn (3.15 Å) bonds per nm², for the two new faces together.", "The slab is bare and stoichiometric. A learned potential (PET-OMat) chose its cut and starting positions, from which r²SCAN relaxed it. A reconstruction may have been missed, and no other thickness was tried.", "The values leave out spin–orbit coupling.", "The remaining notes are on the crystal's structure and ground state.", "A real form can lie above another if it is made at high pressure or temperature. DFT can also misrank two forms, as r²SCAN puts rutile above anatase, and hcp Co above bcc."], "values": {"surface_energy_J_per_m2": 0.9, "work_function_eV": 4.84, "tensile_surface_stress_averaged_over_directions_N_per_m": 3.1, "outer_atoms_move_out_from_slab_middle_A": {"Au": 0.0, "Zn": 0.04}}, "structure": {"cell": {"a": 3.148}, "sites": [["Au", "1a", 0, 0, 0], ["Zn", "1b", 0.5, 0.5, 0.5]], "relaxed_in": "r²SCAN", "starting_structure": "a measured one from the Crystallography Open Database", "slab": {"atoms": 14, "thickness_A": 15.6, "surface_cell": {"a": 3.15, "b": 4.45, "gamma": 90.0}}}, "ground_state": {"method": "r²SCAN", "program": "dft", "energy_above_hull_meV_per_atom": 10, "magnetic_order": "none"}, "notes_on_the_results": {"notes": ["The remaining notes are on the crystal's structure and ground state.", "The crystal lies 10 meV per atom above another structure of this formula, one built by analogy with a form of AuBe, in space group P2_13."]}, "run_times": {"this_property": ["The learned potential PET-OMat, first guess at the structure, which DFT may not use (2 atoms): 10 s on 4 vCPUs (AMD EPYC).", "The learned potential PET-OMat, screening and relaxations of candidate slabs, 3 runs (at most 112 atoms): from 31 s (1 face) to 2.2 min (7 faces) on 16 vCPUs (AMD EPYC), summing to 3.8 min.", "r²SCAN relaxation in a fixed cell, 6 runs (cell with vacuum): from 16 s (14 atoms, 108 k-points, 4 steps) to 76 s (36 atoms, 45 k-points, 8 steps) on 16 vCPUs (AMD EPYC), summing to 3.9 min.", "r²SCAN single point, 6 runs (cell with vacuum): from 17 s (14 atoms, 234 k-points) to 54 s (36 atoms, 104 k-points) on 16 vCPUs (AMD EPYC), summing to 3.4 min.", "r²SCAN single point, 4 runs: from 24 s (4 atoms, 3,402 k-points) to 73 s (4 atoms, 3,744 k-points) on 4 vCPUs (AMD EPYC), summing to 2.6 min.", "Together these used 3.1 vCPU-hours.", "These runs were for 6 cuts of its faces together."]}}